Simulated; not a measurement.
{"formula": "CaMg(CO3)2", "space_group": "R-3", "property": "point defect", "of": {"defect": "Co on Mg's site"}, "method": {"name": "HSE06 supercell at one k-point, with the atoms held where r²SCAN left them after a search in PBEsol, and corrected for its size", "program": "VASP 6.6.1, with our DFT code for the band gap and the permittivities, and pydefect 0.10.1 for the correction", "known_error": "Twelve levels of V to Ni in five semiconductors, none an oxide or halide, lay 0.2 eV too near the valence band on average and up to 0.75."}, "notes": ["Charges from +3 to −1 were calculated, in a supercell of 80 atoms whose images lie 9.6 Å apart. There, at one mean-value k-point, away from Γ, VASP relaxed 21 defect structures with PBEsol, and then, with r²SCAN, the best at each charge that the defect held. A relaxation stops, often at its first step in the second functional, once it is predicted to gain under 4 meV more in the first or 8 meV in the second, and that gain is counted. One that runs out of steps may have up to 50 meV left. The size correction (after Kumagai and Oba) uses a static permittivity of 6.4 to 8.0 by axis.", "Where Co has a partly filled d or f shell, its levels are less sure, since its structures and spins are r²SCAN's, and a hybrid too can misplace such a shell.", "Only the nearest neighbours are listed, so longer bonds may be left out.", "The remaining notes are on the crystal's structure and ground state.", "The gap in r²SCAN is typically 20 to 30% too narrow, by our tests."], "caution": "Some of these results are doubtful; see the notes after them.", "values": {"host_band_gap_eV": 7.21, "stable_charges": [1, 0, -1], "transition_levels": [{"charges": "+1/0", "above_valence_band_eV": 1.05, "below_conduction_band_eV": 6.17}, {"charges": "0/-1", "above_valence_band_eV": 5.76, "below_conduction_band_eV": 1.45}]}, "structure": {"cell": {"a": 4.81, "c": 15.937}, "sites": [["Ca", "3a", 0, 0, 0], ["Mg", "3b", 0, 0, 0.5], ["C", "6c", 0, 0, 0.2427], ["O", "18f", 0.0342, 0.2826, 0.2437]], "relaxed_in": "r²SCAN", "starting_structure": "a measured one from the Crystallography Open Database"}, "ground_state": {"method": "r²SCAN", "program": "our DFT code", "energy_above_hull_meV_per_atom": 0, "magnetic_order": "none"}, "notes_on_the_results": {"notes": ["VASP then ran HSE06 on four of the defect's structures and on the perfect cell, with the atoms held. Those are the states that were stable in r²SCAN or might become so, and the hybrid hasn't tested any other charge. The valence-band top is the perfect cell's highest level, moved by r²SCAN's step from its k-point to the true top, and the gap of 7.2 eV is HSE06's by our DFT code.", "As the Fermi level rises through the gap, the defect's charge goes from +1 to 0, then −1. (+1/0) lies 1.05 eV above the valence-band top and 6.17 eV below the conduction-band bottom. (0/−1) lies 5.76 eV above the valence-band top and 1.45 eV below the conduction-band bottom.", "Counting from the valence-band top, the study from r²SCAN's energies, in the same gap, has (+2/+1) at 0.30 eV; (+1/0) at 1.92 eV; (0/−1) at 5.34 eV.", "At a charge of +1, it has 6 O at 1.95 Å, where Mg had 6 O at 2.08 Å. At a charge of 0, with three unpaired electrons and 94% of the atoms' spin on one Co, it has 6 O at 2.10 Å, where Mg had 6 O at 2.08 Å. At a charge of −1, with two unpaired electrons and 96% of the atoms' spin on one Co, it has 6 O at 2.17 Å, where Mg had 6 O at 2.08 Å.", "HSE06 often makes so wide a gap too narrow, by a few tenths of an eV or, in the widest, by over 2 eV, so levels may lie further from one edge or both than is given, and one just inside the true gap may be missed."]}, "run_times": {"this_property": ["Our DFT code, r²SCAN single point (10 atoms, 98 k-points): 5 s on 4 vCPUs (AMD EPYC).", "Our DFT code, HSE06 single point with band energies (10 atoms, 4×4×4 k-mesh, bands at 3 k-points): 19 s on 16 vCPUs (AMD EPYC).", "Our DFT code, r²SCAN single point with band energies (10 atoms, 196 k-points, bands at 4 k-points): 6 s on 4 vCPUs (AMD EPYC).", "Our DFT code, r²SCAN DFPT Γ-point phonons, permittivity and Born charges with their ground state (10 atoms, 98 k-points, further k-points of its own for the field's response): 12 s on 16 vCPUs (AMD EPYC).", "pydefect, finite-size charge corrections, 24 runs: 2 to 3 s each on 4 vCPUs, summing to 54 s.", "Its runs, timed or not, include those on the perfect crystal, and the semilocal search for the defect's structures."]}}